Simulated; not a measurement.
{"film": "amorphous In–Zn oxide (In:Zn = 1:2)", "defect": "one H in an oxygen vacancy", "method": "Plane-wave PAW DFT in VASP 6.6.1, with the potentials In_d, Ga_d_GW, Zn, O and H, at 450 eV, in a periodic amorphous cell of about 72 metal atoms, made self-consistent at the one k-point (¼, ¼, ¼). Each run begins with a rough one in PBEsol, which in a charged cell gives a BRMIX warning, as it starts from neutral atoms. Every run is a single point at a structure that r²SCAN relaxed in our DFT code, in a cell that a learned potential had quenched. A defect's structure is a minimum from a search about one site. It needn't be the lowest there, nor its charge the stable one. The cell has one defect for about 100 O, and a uniform background cancels any charge. Its O are matched to the perfect film's by the least movement, which also names any vacant site, and a distance from the defect is from the nearest of that site and its H. r²SCAN and LAK are meta-GGAs, and HSE06 is a screened hybrid. A shift is a core electron's binding energy, as XPS sees it, less its element's mean in the perfect cell. An initial-state shift has no hole, and is that of the depth of r²SCAN's 1s level, for the metals too. A shift with the hole comes from the cost in total energy of taking an electron from one atom's O 1s, In 3d, Ga 2p or Zn 2p shell and out of the cell, while the valence electrons relax, without spin, and the atoms and the other core electrons are held. That cost less the 1s level's depth is set against its mean over eight O, or two atoms of that metal, drawn at random from the perfect cell, and the difference is added to the initial-state shift. A defect's cell is aligned with the perfect one on the levels of the half of the atoms that lie furthest from the defect. The atoms described are any hydroxyl's O, the nearest metal to any H on metal and, where electrons are trapped, the nearby metal or pair of metals whose spheres gain most s electrons in r²SCAN. Beside an H, those must also match the metals that hold the electrons in our DFT code. If that leaves no O or no metal, the most changed one is added, which is that within 4 Å whose 1s level the defect moves most, up or down. In, Ga and Zn count as bonded to O within 2.65, 2.35 and 2.5 Å, and to H within 2.45, 2.2 and 2.25, and H to O within 1.3.", "film's_making": "The film is modelled by 7 cubic, periodic and stoichiometric cells of 156 atoms, with no surface and no hydrogen of their own. A learned potential cooled each from a melt, at 10 K/ps from 1,900 to 700 K, at no pressure. 1 more of this film's cells was dropped for beginning to crystallise. r²SCAN relaxed the cells to zero pressure, though a cube keeps a shear stress of about 1 GPa, and aged them: it put a vacancy (neutral, and +2) or a proton at each O, or a hydride beside each metal atom, relaxed, undid that and relaxed again, and kept any form that was over 0.04 eV lower with no O–O or metal–metal bond. A wider search can still find lower ones. A sputtered or ALD film isn't made so, and its structure may differ.", "known_errors": "An initial-state shift can have the wrong sign beside a defect: in our first 450 or so defects, r²SCAN's hole added 0.4 to 1.0 eV at a hydroxyl, and took 0.3 to 1.0 eV from a metal with trapped electrons, 0.2 ± 0.1 from a hydride's metal and 0.1 ± 0.2 from an O beside a vacancy. Beside a charged defect that was alone, with no free carriers, the shifts would be roughly 0.2 eV higher for each positive charge and lower for each negative one, which can be 100% of them, and that isn't added. The few drawn atoms leave the zero of the shifts with a hole unsure by about 0.04 eV, or 8% of a shift of 0.5 eV. In five defects' cells, a cutoff of 600 eV or four k-points moved r²SCAN's shifts by at most 0.01 eV, or 2% of their mean size. Between gases, such shifts were within about 5% of those of PySCF with all electrons, though each metal had only two or three gases. No larger cell was tried, and no second code has repeated a film.", "lab_check": "Against hydroxyls' measured O 1s shifts in eight crystalline hydroxides and oxyhydroxides, r²SCAN's were 14% (0.16 eV) off on average, mostly too small, which passes our bar of 25%. LAK's and HSE06's were 12% off. In amorphous InGaZnO₄, ZnGa₂O₄ and ZnAl₂O₄, seven separations of O 1s from a metal's line, less the same in that metal's own oxide, were 92% (0.23 eV) off in r²SCAN, which misses that bar, though the sources themselves scatter by 0.1 to 0.3 eV. The shifts of metal–metal bonds in GaSe and InSe had the right sign and were 33% too small, but are too few for a test. No shift at a vacancy or a hydride was checked.", "series": "XPS shifts: single H atoms in oxygen vacancies in amorphous In–Zn oxide (In:Zn = 1:2)", "cell": {"name": "cell 2, site 96", "atoms_with_no_defect": "In24 Zn48 O84", "side_Å": 12.53, "film's_density_g/cm³": 6.17}, "charge": "+1", "hydrogen_is": "H on metal", "metals_about_the_vacant_site_in_the_perfect_film": "InZn2", "atoms_within_4_Å_of_the_defect_or_described_below,_by_their_numbers_in_this_cell,_xyz_in_Å": "the vacant site: 0.33 0.20 -0.08; H 155: 0.00 0.00 0.00; Zn 41: -0.87 1.30 0.81; In 18: -0.31 -0.26 -1.87; Zn 33: 0.68 -1.01 1.51; O 134: 2.47 0.06 1.10; O 140: -0.02 1.89 -1.95; O 139: -1.28 -1.78 1.34; O 85: 0.66 2.55 1.09; O 118: -1.12 -2.24 -1.40; O 124: -1.38 0.66 2.51; In 3: 1.35 3.10 -0.81; O 152: -2.49 2.02 -0.02; O 109: 1.79 -2.53 0.86; Zn 42: 3.61 0.51 -0.59; O 104: 0.99 -1.09 -3.22; O 92: -2.32 0.29 -2.67; In 10: 2.66 2.02 1.93; Zn 43: -3.25 -1.21 1.17; O 120: 0.51 -1.13 3.53; O 125: 3.41 2.44 -0.13; In 12: -1.20 -3.62 0.37; Zn 46: -2.94 -1.51 -1.96; In 15: -2.09 2.45 -2.21", "about_this_form": ["The perfect film here is a lower form of the cell, to which the search for this defect led, though the drawn atoms are the first form's."], "atoms": [{"line": "O 1s of atom 134", "is": "the most changed O within 4 Å", "neighbours_(and_how_many_O_each_metal_has)": "Zn at 2.09 Å (4 O), In at 2.12 Å (5 O), Zn at 2.12 Å (4 O), In at 2.14 Å (6 O)", "from_the_defect_Å": 2.45, "in_the_perfect_film": "Zn at 2.03 Å (4 O), In at 2.06 Å (5 O), In at 2.11 Å (6 O), Zn at 2.19 Å (5 O)", "moved_from_there_Å": 0.24, "initial-state_shift_in_r²SCAN_eV": 0.37, "of_which_the_change_from_the_perfect_film_eV": 0.44, "shift_with_the_hole_eV": {"r²SCAN": 0.24, "LAK": 0.25, "HSE06": 0.25}}, {"line": "Zn 2p of atom 41", "is": "the nearest metal to an H on metal", "neighbours": "O at 1.89, 1.96 and 1.99 Å; H at 1.76 Å; nearest metal Zn at 2.86 Å", "from_the_defect_Å": 1.76, "in_the_perfect_film": "O at 1.89, 1.92, 1.99 and 2.05 Å; nearest metal Zn at 2.87 Å", "moved_from_there_Å": 0.07, "initial-state_shift_in_r²SCAN_eV": 0.65, "of_which_the_change_from_the_perfect_film_eV": 0.97, "shift_with_the_hole_eV": {"r²SCAN": 0.32, "LAK": 0.26, "HSE06": 0.31}}], "other_atoms_within_4_Å": {"columns": "the atom (and its neighbours), its distance from the defect in Å, its initial-state shift in r²SCAN, and the change in that from the perfect film, in eV", "rows": ["In 18 (4 O and 1 H, was 5 O) 1.92 0.76 0.53", "Zn 33 (4 O and 1 H, was 5 O) 1.94 0.55 0.89", "O 140 (In4) 2.55 0.12 0.07", "O 139 (In2Zn2) 2.57 0.15 0.30", "O 85 (In3Zn) 2.65 0.39 0.27", "O 118 (In2Zn2) 2.87 0.28 0.19", "O 124 (Zn3, was InZn3) 2.94 -0.43 0.12", "In 3 (5 O) 3.16 0.26 0.01", "O 152 (InZn3) 3.21 0.37 0.08", "O 109 (InZn3) 3.22 0.42 0.11", "Zn 42 (4 O) 3.34 0.52 0.09", "O 104 (In2Zn, was In2Zn2) 3.46 -0.01 -0.16", "O 92 (In2Zn2) 3.55 0.30 -0.01", "In 10 (6 O) 3.58 0.06 0.12", "Zn 43 (4 O) 3.66 0.56 0.12", "O 120 (InZn3) 3.74 0.01 0.09", "O 125 (In2Zn2) 3.82 0.47 0.11", "In 12 (5 O) 3.83 0.11 0.08", "Zn 46 (4 O) 3.84 0.26 0.05", "In 15 (6 O) 3.90 -0.14 0.02"]}, "initial-state_shifts_in_r²SCAN_of_the_cell's_83_O": {"mean_change_from_the_perfect_film_of_the_12_within_4_Å_eV": 0.13, "greatest_eV": {"here": 0.74, "at_the_same_sites_in_the_perfect_film": 0.78}, "number_over_+0.8_eV": {"here": 0, "at_the_same_sites_in_the_perfect_film": 0}}, "rough_addition_to_the_shifts_beside_the_defect_if_it_were_alone,_with_no_background_or_free_carriers,_as_a_point_charge_in_the_film's_calculated_static_permittivity_eV": 0.19, "mean_seconds_for_one_hole_on_16_vCPUs,_with_the_last_two_starting_from_r²SCAN's_orbitals": {"the start in PBEsol": 197, "r²SCAN": 361, "LAK": 538, "HSE06": 2014}, "run_times": ["r²SCAN ground state, with core levels and field gradients, in VASP, 2 runs (156 atoms): 588 to 752 s each on 16 vCPUs (AMD EPYC, Intel Xeon).", "single points with a core hole in r²SCAN, then LAK, then HSE06, in VASP, 2 runs (156 atoms): 3,092 to 3,132 s each on 16 vCPUs (AMD EPYC).", "LAK ground state, with core levels and field gradients, in VASP (156 atoms): 481 s on 16 vCPUs (AMD EPYC).", "HSE06 ground state, with core levels and field gradients, in VASP (156 atoms): 1,817 s on 16 vCPUs (AMD EPYC)."]}